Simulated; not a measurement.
{"formula": "WMo3Se8", "space_group": "P-6m2", "property": "Raman spectrum", "method": {"name": "harmonic modes at Γ, from force constants by displacements in r²SCAN+rVV10, and Born charges and Raman tensors by perturbation theory in r²SCAN, with Placzek's formula for a powder's areas at 532 nm and 300 K, off resonance", "program": "The DFT code, with our own scripts for the modes, their symmetries and their areas", "known_error": "In our tests on 40 insulators, half of 110 measured Raman lines were met within 1.4%, and nine in ten within 7%; the line of largest area was the one that is measured strongest in 8 of 10 crystals (whose spectra we took from memory), and no efficiency was set against a measured one."}, "notes": ["Strongest means of largest area. Widths aren't calculated, and a narrow line may stand taller.", "Only a few kinds of bond are examined in naming a mode's motion, so it may also stretch others.", "Polar modes are given at their transverse frequencies, with only the Raman area that is scattered within about 15 cm⁻¹ of those. Their longitudinal and oblique waves scatter at other frequencies, and are left out of the lines, the total and the shares.", "The values leave out spin–orbit coupling."], "caution": "Some of these results are doubtful; see the notes after them.", "structure": {"cell": {"a": 3.304, "c": 26.215}, "sites": [["W", "1a", 0, 0, 0], ["Mo", "1b", 0, 0, 0.5], ["Mo", "2h", "1/3", "2/3", 0.2502], ["Se", "2g", 0, 0, 0.187], ["Se", "2g", 0, 0, 0.3135], ["Se", "2h", "1/3", "2/3", 0.0635], ["Se", "2h", "1/3", "2/3", 0.4368]], "relaxed_in": "r²SCAN+rVV10", "starting_structure": "an ordered model of a disordered alloy, made by putting other elements into a structure from the Materials Project or the Crystallography Open Database and relaxing it with the learned potential PET-OMat"}, "values": {"lines_allowed_by_symmetry": 16, "strongest_line_cm-1": 247, "strongest_line_percent_of_area": 46, "strongest_line_efficiency_1e-9_per_cm_per_sr": 2200, "total_efficiency_1e-9_per_cm_per_sr": 4700, "lines": [{"frequency_cm-1": 16, "symmetry": "E′", "area_percent_of_strongest": null, "kinetic_energy_and_motion": "Se 54%, W 29%, Mo 17%"}, {"frequency_cm-1": 18, "symmetry": "E″", "area_percent_of_strongest": null, "kinetic_energy_and_motion": "Se 62%, Mo 38%"}, {"frequency_cm-1": 24, "symmetry": "E′", "area_percent_of_strongest": null, "kinetic_energy_and_motion": "Se 60%, Mo 32%"}, {"frequency_cm-1": 31, "symmetry": "A1′", "area_percent_of_strongest": null, "kinetic_energy_and_motion": "Se 62%, Mo 38%"}, {"frequency_cm-1": 168, "symmetry": "E″", "area_percent_of_strongest": "<1", "kinetic_energy_and_motion": "Se 100%"}, {"frequency_cm-1": 169, "symmetry": "E′", "area_percent_of_strongest": "<1", "kinetic_energy_and_motion": "Se 100%"}, {"frequency_cm-1": 170, "symmetry": "E″", "area_percent_of_strongest": "<1", "kinetic_energy_and_motion": "Se 100%"}, {"frequency_cm-1": 175, "symmetry": "E″", "area_percent_of_strongest": "<1", "kinetic_energy_and_motion": "Se 100%; stretches W–Se"}, {"frequency_cm-1": 244, "symmetry": "A1′", "area_percent_of_strongest": 2, "kinetic_energy_and_motion": "Se 100%; stretches Mo–Se"}, {"frequency_cm-1": 247, "symmetry": "A1′", "area_percent_of_strongest": 100, "kinetic_energy_and_motion": "Se 100%; stretches Mo–Se"}, {"frequency_cm-1": 247, "symmetry": "E′", "area_percent_of_strongest": 13, "kinetic_energy_and_motion": "Se 54%, W 46%; stretches W–Se"}, {"frequency_cm-1": 253, "symmetry": "A1′", "area_percent_of_strongest": 66, "kinetic_energy_and_motion": "Se 100%; stretches W–Se"}, {"frequency_cm-1": 287, "symmetry": "E′", "area_percent_of_strongest": 31, "kinetic_energy_and_motion": "Mo 62%, Se 38%; stretches Mo–Se"}, {"frequency_cm-1": 287, "symmetry": "E″", "area_percent_of_strongest": "<1", "kinetic_energy_and_motion": "Mo 62%, Se 38%; stretches Mo–Se"}, {"frequency_cm-1": 287, "symmetry": "E′", "area_percent_of_strongest": 5, "kinetic_energy_and_motion": "Mo 62%, Se 38%; stretches Mo–Se"}, {"frequency_cm-1": 355, "symmetry": "A1′", "area_percent_of_strongest": "<1", "kinetic_energy_and_motion": "Mo 62%, Se 38%; stretches Mo–Se"}], "optical_modes_by_where_symmetry_allows_them": {"Raman": "5A1′ + 5E″", "infrared": "6A2″", "Raman and infrared": "6E′"}, "mean_electronic_permittivity": 12.59}, "ground_state": {"method": "r²SCAN+rVV10", "program": "dft", "energy_above_hull_meV_per_atom": 0, "magnetic_order": "none"}, "notes_on_the_results": {"notes": ["Its lines under 50 cm⁻¹ aren't counted among the strongest, in the shares or in the efficiencies. They lie close to the laser's own line, and their areas go nearly as the inverse square of an unsure frequency. As calculated, and in percent of the strongest line above 50 cm⁻¹, those areas are under 1 at 16, under 1 at 18, 21 at 24 and under 1 at 31 cm⁻¹.", "The line at 253 cm⁻¹ is 66% as strong as the strongest, so the calculation's error could make them change places.", "In the vibration at 247 cm⁻¹, with the largest move of an atom taken as 0.1 Å, the first-order changes of length include +0.04 to +0.07 Å for Mo–Se (2.53 Å long).", "With a least direct gap of only 1.37 eV in r²SCAN+rVV10, the Raman strengths are rough, and in our test a gap of 1.2 eV gave ZnO the wrong strongest line. They grow fast as a gap narrows, so any error in the gap shows in them, and a laser of 2.33 eV that is near the real gap, or above it, gives other strengths, by resonance.", "The lowest frequency is too near zero to tell whether the crystal would distort, since for such a vibration a real one under 20 cm⁻¹ can't be told from an imaginary one.", "In its harmonic spectrum, by frozen waves, a mode at Γ or on the zone's boundary is too soft, beside the calculation's noise, to be sure of its frequency or that it's real.", "The remaining notes are on the crystal's structure and ground state.", "At its size, the gap in r²SCAN+rVV10 is typically 20 to 40% too narrow, by our tests, and can be under half the real one."]}, "run_times": {"this_property": ["r²SCAN+rVV10 finite-difference Γ-point phonons with their ground state (12 atoms, 200 k-points): 2.4 min on 16 vCPUs (AMD EPYC).", "r²SCAN DFPT permittivity and Born charges with their ground state (12 atoms, 200 k-points, further k-points of its own for the field's response): 38 s on 16 vCPUs (AMD EPYC).", "r²SCAN DFPT Raman tensors and χ⁽²⁾ with their ground state (12 atoms, 49 k-points, 392-point k-mesh for the density and further k-points of its own for the field's response): 4.3 min on 16 vCPUs (AMD EPYC).", "Together these used 1.9 vCPU-hours."]}}